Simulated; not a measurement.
{"formula": "Eu2Rh3Ga9", "space_group": "Cmcm", "property": "altermagnetism and spin splitting", "method": {"name": "r²SCAN", "program": "dft", "known_error": "Its classing of a given order agreed with a second analysis for all 137 antiferromagnets in our tests, so it is as sure as the calculated order and structure."}, "notes": ["The remaining notes are on the crystal's structure and ground state.", "r²SCAN puts Eu's filled 4f levels too high, which narrows the gap of a compound of divalent Eu or closes it, and its volume can be 5% too small. It also binds trivalent Eu too weakly, by about 0.6 eV for each Eu atom beyond its usual error, in our test against measurement.", "r²SCAN can choose the wrong magnetic order in a metal."], "caution": "Some of these results are doubtful; see the notes after them.", "structure": {"cell": {"a": 12.978, "b": 7.564, "c": 9.735}, "sites": [["Eu", "8g", 0.1648, 0.1665, 0.25], ["Rh", "4a", 0, 0, 0], ["Rh", "8e", 0.3292, 0, 0], ["Ga", "4c", 0, 0.8705, 0.25], ["Ga", "8f", 0, 0.3371, 0.0604], ["Ga", "8g", 0.1037, 0.5604, 0.25], ["Ga", "16h", 0.1645, 0.1701, 0.5728]], "relaxed_in": "r²SCAN", "starting_structure": "a calculated one from the Materials Project"}, "values": {"is_altermagnet": false, "largest_spin_moment_within_a_sphere_μB": 6.71, "best_other_order_less_best_altermagnet_meV_per_magnetic_atom": 0.0}, "ground_state": {"method": "r²SCAN", "program": "dft", "energy_above_hull_meV_per_atom": 0, "magnetic_order": "antiferromagnetic"}, "notes_on_the_results": {"notes": ["In the calculated order, spins are opposed in all of the Eu–Eu pairs at 4.28 Å and in all at 4.38 Å. The real crystal's pattern can be another.", "It isn't an altermagnet, since an inversion takes one spin's atoms to the other's, which makes the two spins' bands the same at every k-point. Of the orders that were searched, the best altermagnet lies within 4 meV per Eu of it, which is too close to rank. That compares the best order of each sort on the structure and k-points of the search's rougher runs, and so leaves out what each gains by relaxing. The two oppose about the same shares of the near pairs of spins, so a list of orders by those shares may show them as one."]}}